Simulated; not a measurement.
{"material": "amorphous SiO₂/largely crystalline HfO₂ with an oxide layer of 75% Sc and 25% P", "family": "dipole layers between amorphous silica and largely crystalline hafnia", "design": {"dopant": "P", "codopant": "Sc", "share": 75}, "added_cations_1e14_per_cm2": {"P": 1.81, "Sc": 5.44}, "method": "Learned potentials made this structure. NEP89 quenched the two films, and PET-MAD relaxed them, and then, with every mass set to 25 u, melted the middle of the stack at 5000 K, held it at 3200 K for 4.5 ps, cooled it to 1400 K in 9 ps and then to 100 K, and relaxed it. r²SCAN at 500 eV (PAW, Γ point, dipole correction) then relaxed it for up to 12 steps, towards 0.12 eV/Å. Atoms tagged 0 stayed where the potentials put them, and those tagged 2 moved as one body. The undoped stacks' and crystalline oxides' values were calculated beforehand in the DFT code, with the same PAW files. A threshold shift is the vacuum step of a blank, which is the same stack with a layer of HfO₂, less this stack's. In trials with P alone, no chain of bonds joined the silica to the hafnia in 3 of 16 cells. The shift of such a cell is that of two separate faces with the oxide between them, and not of a bonded gate stack.", "check_against_measurements": "This method missed its check: for six elements, differences between mean shifts were 0.32 V off, where 0.25 was allowed and predicting no change gives 0.44. That supports a large change's direction, and not its size. The other quantities are unchecked. No measured shift was compared for P. Measured with Sc alone, in other stacks: −0.05 V for a whole film of its oxide, with fixed charge taken out (Adachi et al., ECS Transactions 11(4), 157, 2007).", "limits": "There is no silicon channel, gate metal or fixed charge, and the layer was put at the interface by hand. The potentials have no explicit long-range electrostatics. PET-MAD's energies favour large dipoles more than r²SCAN's do, so it probably exaggerates differences between layers. The slab's free faces can set its gap. The melt's height is fixed by an assumed volume for each oxide, which the added thickness mostly repeats.", "note": "This is one small glass. Its step scatters from glass to glass by 0.6 to 1.2 V, depending on the layer, so only the mean of many is a prediction. A state's shares are as the DFT code divides it among the atoms, and another division would give other shares.", "zero_of_the_shifts": "The blank only adds HfO₂ to HfO₂, which should shift nothing, yet its vacuum step lies 0.26 ± 0.05 V from that of the stack with no layer, for an unknown cause. So the zero of these shifts is unsure by about that much, and those from the blank were mostly more negative than the measured ones. This layer's mean shift is negative from the blank and positive from the stack with no layer, so the calculation doesn't show which way it moves a threshold.", "threshold_shift_of_all_cells_V": {"mean": -0.219, "standard_error": 0.077, "cells": 128, "mean_from_the_stack_with_no_layer": 0.046}, "r2SCAN": {"vacuum_step_hafnia_less_silica_eV": -0.807, "slab_gap_eV": 3.753, "highest_filled_state_shares": {"O": 0.96, "Si": 0.0, "Hf": 0.04, "Sc": 0.0, "P": 0.0}, "lowest_empty_state_shares": {"O": 0.28, "Si": 0.01, "Hf": 0.16, "Sc": 0.55, "P": 0.0}, "threshold_shift_V": -0.621, "largest_force_left_eV_per_angstrom": 0.108, "dopants": {"P": {"effective_coordination_number": 3.97, "oxygen_bond_angstrom": 1.54, "share_of_its_oxygens_on_Si": 0.12, "share_of_its_oxygens_on_Hf": 0.5}, "Sc": {"effective_coordination_number": 4.39, "oxygen_bond_angstrom": 2.037, "share_of_its_oxygens_on_Si": 0.38, "share_of_its_oxygens_on_Hf": 0.58}}, "Si_O_Si_bridges": 42, "oxygens_on_one_Si": 13, "O_O_bonds": 0}, "structure_from_the_learned_potentials": {"cell_angstrom": [10.5, 10.5, 29.0], "elements": "O Si Si Si O O O Si O O O Si Si O Si O Si Si Si O Si O O Si O O O Si Si O O O O O Si O O Si O O Si O O O O Si O O Si O O O O Si O Si O O O Si Si O O Si O O O O O O O O O O O O O O O Hf O O O Hf O O O Hf O O Hf O Hf O O O O Hf O O O Hf O O Hf O O Hf Hf Hf O O O Hf O Hf O O O O O Hf Hf Hf Hf O O O Hf Hf O O Hf O O O Hf Hf Hf O Hf O O O Sc O O Sc O Sc O O Sc O Sc O O P O O O O P O O Sc", "tags": "0011110000011011100100011010011000111010011111001101010011111000110111101221211111121212122121112112222112212112212122121212211112221222112122211111111111111111111111", "positions_angstrom": [[3.377, 3.662, 5.824], [4.443, 4.417, 6.808], [6.935, 6.291, 8.996], [3.926, 1.967, 11.508], [7.148, 9.419, 15.808], [1.591, 6.374, 11.518], [4.053, 10.207, 8.273], [3.452, 9.07, 7.27], [10.32, 10.194, 5.638], [0.429, 7.787, 6.921], [9.6, 4.135, 7.136], [5.375, 8.216, 11.973], [4.926, 10.255, 9.689], [0.727, 4.237, 5.18], [5.691, 2.648, 13.884], [3.958, 0.571, 10.712], [0.608, 7.634, 11.328], [1.226, 7.245, 8.269], [0.24, 4.218, 8.254], [0.519, 0.63, 12.289], [5.361, 7.169, 6.752], [0.87, 9.965, 8.093], [9.397, 2.346, 5.147], [5.625, 8.856, 15.873], [0.725, 1.469, 9.841], [4.699, 8.564, 6.366], [8.14, 2.307, 10.369], [9.644, 3.925, 5.549], [10.428, 0.563, 8.768], [3.99, 7.383, 12.27], [9.045, 0.021, 9.408], [4.219, 6.012, 6.685], [7.773, 5.666, 7.78], [6.551, 6.678, 5.76], [0.899, 1.856, 11.388], [4.818, 2.999, 10.656], [10.094, 3.941, 9.665], [0.819, 9.331, 6.592], [4.568, 1.839, 12.98], [2.749, 7.837, 8.108], [1.814, 3.294, 6.027], [8.306, 6.176, 13.433], [9.344, 4.012, 15.629], [5.7, 9.274, 13.127], [7.026, 1.766, 14.075], [3.126, 6.089, 11.859], [6.019, 4.172, 6.415], [0.948, 5.666, 8.366], [7.8, 0.69, 10.243], [6.371, 0.486, 9.454], [9.992, 1.498, 7.514], [9.603, 7.18, 11.824], [1.41, 1.772, 5.617], [4.695, 4.342, 9.796], [2.364, 9.515, 6.142], [7.235, 5.285, 6.27], [6.516, 6.98, 12.09], [2.37, 2.474, 11.624], [0.683, 7.913, 9.732], [9.082, 3.515, 10.829], [8.104, 6.399, 11.662], [4.112, 3.984, 8.333], [5.928, 7.349, 8.28], [10.37, 1.303, 5.933], [6.112, 5.072, 9.67], [10.26, 3.021, 11.956], [1.483, 3.366, 7.625], [7.759, 0.06, 11.688], [5.219, 8.847, 10.478], [7.926, 6.909, 10.079], [3.706, 5.334, 10.586], [8.346, 4.826, 5.154], [5.252, 8.24, 17.364], [3.316, 5.069, 22.036], [10.315, 10.318, 22.032], [9.241, 8.458, 18.464], [6.814, 7.596, 21.845], [4.32, 4.402, 17.491], [10.131, 1.578, 14.93], [3.883, 4.711, 19.416], [4.979, 6.432, 20.241], [3.417, 6.541, 18.327], [9.968, 5.728, 18.07], [10.316, 3.595, 23.421], [8.797, 7.016, 15.83], [8.564, 2.301, 23.793], [6.406, 5.029, 15.891], [1.565, 0.931, 22.315], [6.78, 6.194, 18.013], [5.064, 7.553, 23.801], [3.316, 3.593, 23.418], [8.494, 6.454, 20.256], [5.067, 0.93, 22.315], [8.544, 0.998, 20.099], [1.62, 6.187, 20.216], [9.008, 9.263, 14.012], [3.314, 2.342, 21.832], [9.043, 8.966, 16.524], [5.615, 3.738, 19.55], [1.569, 4.741, 23.852], [3.315, 10.315, 22.029], [8.565, 6.187, 22.332], [1.564, 2.301, 23.786], [2.421, 3.308, 19.343], [8.395, 5.37, 16.994], [8.566, 9.998, 23.849], [10.316, 5.071, 22.04], [6.765, 7.314, 19.694], [10.314, 8.85, 23.428], [0.526, 10.257, 14.039], [2.224, 0.39, 14.615], [5.065, 2.3, 23.787], [10.308, 2.346, 21.834], [10.317, 6.97, 19.556], [5.066, 4.74, 23.851], [9.467, 2.25, 16.799], [10.306, 7.597, 21.846], [8.563, 7.554, 23.807], [1.247, 1.062, 19.624], [6.814, 2.344, 21.833], [3.579, 9.545, 19.167], [8.565, 0.934, 22.318], [6.802, 2.126, 19.718], [5.068, 6.182, 22.329], [6.817, 3.593, 23.42], [4.708, 10.193, 16.052], [6.676, 9.196, 19.291], [7.969, 3.324, 17.736], [2.872, 7.873, 19.773], [3.315, 8.849, 23.424], [6.817, 5.069, 22.037], [1.566, 9.996, 23.846], [4.795, 6.278, 16.794], [5.064, 9.996, 23.847], [1.563, 7.554, 23.799], [8.567, 4.742, 23.853], [5.231, 10.208, 18.45], [9.879, 7.38, 14.041], [6.816, 8.848, 23.427], [1.022, 8.665, 19.551], [1.566, 6.183, 22.329], [6.816, 10.316, 22.032], [3.313, 7.594, 21.844], [6.152, 1.46, 17.844], [5.895, 3.302, 17.022], [5.318, 0.918, 20.17], [9.47, 0.325, 17.398], [10.032, 10.294, 19.368], [5.396, 7.428, 15.074], [10.44, 3.404, 14.141], [3.105, 5.864, 15.525], [5.898, 4.136, 13.317], [6.414, 5.846, 14.032], [4.921, 2.644, 15.356], [7.316, 10.351, 13.547], [3.052, 5.101, 13.175], [0.842, 5.814, 14.242], [1.814, 2.099, 18.634], [1.857, 3.688, 14.819], [8.306, 4.762, 11.429], [0.849, 8.515, 12.72], [0.606, 2.635, 17.786], [2.238, 5.153, 14.518], [2.833, 1.498, 17.646], [0.3, 8.719, 15.538], [3.486, 1.225, 15.726]]}, "structure_after_r2SCAN": {"cell_angstrom": [10.5, 10.5, 29.0], "elements": "O Si Si Si O O O Si O O O Si Si O Si O Si Si Si O Si O O Si O O O Si Si O O O O O Si O O Si O O Si O O O O Si O O Si O O O O Si O Si O O O Si Si O O Si O O O O O O O O O O O O O O O Hf O O O Hf O O O Hf O O Hf O Hf O O O O Hf O O O Hf O O Hf O O Hf Hf Hf O O O Hf O Hf O O O O O Hf Hf Hf Hf O O O Hf Hf O O Hf O O O Hf Hf Hf O Hf O O O Sc O O Sc O Sc O O Sc O Sc O O P O O O O P O O Sc", "tags": "0011110000011011100100011010011000111010011111001101010011111000110111101221211111121212122121112112222112212112212122121212211112221222112122211111111111111111111111", "positions_angstrom": [[3.377, 3.662, 5.824], [4.443, 4.417, 6.808], [6.908, 6.263, 8.993], [3.91, 1.86, 11.509], [7.063, 9.061, 15.776], [1.503, 6.214, 11.472], [4.053, 10.207, 8.273], [3.452, 9.07, 7.27], [10.32, 10.194, 5.638], [0.429, 7.787, 6.921], [9.6, 4.135, 7.136], [5.296, 8.055, 11.955], [4.916, 10.174, 9.696], [0.727, 4.237, 5.18], [5.67, 2.376, 13.91], [3.923, 0.485, 10.687], [0.541, 7.499, 11.308], [1.226, 7.245, 8.269], [0.24, 4.218, 8.254], [0.45, 0.525, 12.31], [5.361, 7.169, 6.752], [0.87, 9.965, 8.093], [9.397, 2.346, 5.147], [5.532, 8.516, 15.797], [0.735, 1.424, 9.861], [4.699, 8.564, 6.366], [8.139, 2.192, 10.372], [9.644, 3.925, 5.549], [10.428, 0.563, 8.768], [3.87, 7.289, 12.222], [9.056, -0.035, 9.388], [4.219, 6.012, 6.685], [7.773, 5.666, 7.78], [6.551, 6.678, 5.76], [0.883, 1.747, 11.423], [4.776, 2.928, 10.664], [10.091, 3.885, 9.653], [0.819, 9.331, 6.592], [4.577, 1.604, 12.95], [2.749, 7.837, 8.108], [1.814, 3.294, 6.027], [8.22, 5.994, 13.389], [9.287, 3.692, 15.613], [5.639, 9.071, 13.14], [7.014, 1.504, 14.113], [3.039, 5.97, 11.836], [6.019, 4.172, 6.415], [0.948, 5.666, 8.366], [7.802, 0.577, 10.245], [6.367, 0.385, 9.466], [9.992, 1.498, 7.514], [9.554, 7.01, 11.818], [1.41, 1.772, 5.617], [4.68, 4.278, 9.806], [2.364, 9.515, 6.142], [7.235, 5.285, 6.27], [6.406, 6.791, 12.059], [2.355, 2.345, 11.691], [0.66, 7.871, 9.736], [9.071, 3.418, 10.799], [8.027, 6.264, 11.652], [4.112, 3.984, 8.333], [5.928, 7.349, 8.28], [10.37, 1.303, 5.933], [6.083, 5.034, 9.656], [10.231, 2.918, 11.939], [1.483, 3.366, 7.625], [7.741, -0.089, 11.675], [5.174, 8.753, 10.48], [7.88, 6.864, 10.098], [3.661, 5.25, 10.57], [8.346, 4.826, 5.154], [5.168, 7.883, 17.282], [3.208, 4.594, 22.031], [10.206, 9.843, 22.028], [9.194, 8.081, 18.428], [6.706, 7.121, 21.84], [4.218, 4.046, 17.436], [10.069, 1.273, 14.922], [3.778, 4.318, 19.352], [4.874, 5.966, 20.238], [3.361, 6.178, 18.303], [9.886, 5.35, 18.045], [10.208, 3.12, 23.416], [8.744, 6.692, 15.801], [8.456, 1.826, 23.788], [6.332, 4.691, 15.855], [1.457, 0.457, 22.31], [6.687, 5.808, 17.999], [4.956, 7.079, 23.796], [3.208, 3.118, 23.413], [8.404, 6.03, 20.243], [4.959, 0.456, 22.31], [8.438, 0.549, 20.1], [1.533, 5.749, 20.19], [8.948, 9.01, 13.985], [3.206, 1.867, 21.827], [8.953, 8.641, 16.516], [5.504, 3.297, 19.457], [1.461, 4.266, 23.847], [3.207, 9.84, 22.025], [8.457, 5.712, 22.328], [1.456, 1.826, 23.781], [2.338, 2.889, 19.321], [8.318, 5.035, 16.959], [8.457, 9.523, 23.844], [10.208, 4.596, 22.035], [6.66, 6.865, 19.713], [10.206, 8.376, 23.423], [0.472, 10.014, 14.014], [2.186, 0.093, 14.568], [4.957, 1.825, 23.782], [10.2, 1.871, 21.829], [10.23, 6.562, 19.554], [4.958, 4.265, 23.846], [9.381, 1.902, 16.784], [10.198, 7.123, 21.842], [8.454, 7.08, 23.802], [1.131, 0.658, 19.539], [6.706, 1.869, 21.828], [3.535, 9.095, 19.163], [8.456, 0.459, 22.313], [6.712, 1.691, 19.724], [4.959, 5.708, 22.324], [6.708, 3.118, 23.416], [4.625, 9.849, 15.995], [6.584, 8.732, 19.265], [7.9, 2.984, 17.699], [2.786, 7.454, 19.786], [3.207, 8.374, 23.42], [6.709, 4.594, 22.032], [1.458, 9.521, 23.841], [4.71, 5.93, 16.756], [4.956, 9.521, 23.842], [1.454, 7.08, 23.794], [8.459, 4.267, 23.848], [5.163, 9.791, 18.43], [9.824, 7.128, 14.027], [6.707, 8.374, 23.422], [0.939, 8.256, 19.587], [1.457, 5.709, 22.324], [6.708, 9.841, 22.028], [3.205, 7.119, 21.839], [6.093, 1.059, 17.836], [5.831, 2.953, 17.08], [5.241, 0.47, 20.157], [9.371, -0.011, 17.39], [9.94, 9.888, 19.354], [5.297, 7.09, 15.0], [10.365, 3.089, 14.138], [2.995, 5.57, 15.524], [5.881, 3.846, 13.308], [6.357, 5.564, 14.01], [4.887, 2.318, 15.364], [7.286, 10.105, 13.533], [3.007, 4.968, 13.14], [0.778, 5.584, 14.212], [1.729, 1.703, 18.583], [1.801, 3.432, 14.692], [8.239, 4.643, 11.358], [0.804, 8.361, 12.689], [0.546, 2.268, 17.722], [2.161, 4.911, 14.463], [2.76, 1.105, 17.61], [0.209, 8.454, 15.51], [3.444, 0.898, 15.7]]}, "run_times": ["melt and quench of 2 cells with the learned potential PET-MAD, 64 runs (166 atoms): 2,189 to 5,757 s each on 4 vCPUs (AMD EPYC, Intel Xeon).", "r²SCAN relaxation, 128 runs (166 atoms): 149 to 872 s each on 16 vCPUs (AMD EPYC, Intel Xeon).", "HSE06 single point, 4 runs (166 atoms): 520 to 951 s each on 16 vCPUs (AMD EPYC, Intel Xeon)."]}